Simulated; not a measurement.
{"formula": "Ca6Sb2AsP", "space_group": "P2_1/c", "property": "point defect", "of": {"defect": "C on Sb's site"}, "method": {"name": "r²SCAN+rVV10 supercell at one k-point, searched from several starting structures in PBEsol, corrected for its size, and set against HSE06's band edges", "program": "VASP 6.6.1, with our DFT code for the band edges and the permittivity, and pydefect 0.10.1 for the correction", "known_error": "Twenty-four acceptors' levels were 0.26 eV from measured ones on average, and mostly too deep; formation energies were 0.5 eV off for Schottky and Frenkel pairs, nearly all in halides, and a like calculation of neutral oxygen vacancies was 0.8 eV off."}, "notes": ["Charges from +3 to −1 were calculated, in a supercell of 60 atoms whose images lie 10.8 Å apart. There, at one mean-value k-point, away from Γ, VASP relaxed 20 defect structures with PBEsol, and then, with r²SCAN+rVV10, the best at each charge that the defect held. A relaxation stops, often at its first step in the second functional, once it is predicted to gain under 4 meV more in the first or 8 meV in the second, and that gain is counted. One that runs out of steps may have up to 50 meV left. The size correction (after Kumagai and Oba) uses a static permittivity of 16 to 28 by axis.", "The remaining notes are on the crystal's structure and ground state.", "The gap in r²SCAN+rVV10 is typically 20 to 30% too narrow, by our tests."], "caution": "Some of these results are doubtful; see the notes after them.", "values": {"host_band_gap_eV": 1.69, "stable_charges": [3, 2, 0, -1], "further_charges_may_be_stable": true, "transition_levels": [{"charges": "+3/+2", "above_valence_band_eV": 0.14, "below_conduction_band_eV": 1.55}, {"charges": "+2/0", "above_valence_band_eV": 0.53, "below_conduction_band_eV": 1.17}, {"charges": "0/-1", "above_valence_band_eV": 0.93, "below_conduction_band_eV": 0.76}], "formation_energy_with_fermi_level_at_valence_band_top_eV": {"+3": 2.88, "+2": 3.02, "+1": 3.64, "0": 4.07, "-1": 5.0}, "formation_energy_with_fermi_level_in_mid_gap_eV": 4.07, "growth_for_these_energies": {"favours_the_defect": "most", "chemical_potentials_from_elements_at_0_K_eV": {"C": -0.04, "Sb": -1.34}, "in_equilibrium_with": ["the phases into which the crystal would decompose, in its place", "solid Ca₃As₂ from our own calculations", "solid Ca₁₆Sb₁₁ from Alexandria", "solid Ca₅Sb₂As (structure by analogy)", "solid Ca₃SbP from Alexandria", "solid Ca₂C₆P from our own calculations"]}, "unpaired_electrons": {"+3": 2, "+2": 1, "0": 1, "-1": 0}, "capture_of_a_carrier": {"charge_before": -1, "captures": "hole", "zero_phonon_line_eV": 0.93, "relaxation_energy_eV": 0.64, "mean_phonon_energy_meV": 18, "huang_rhys_factor": 36.4, "classical_barrier_to_nonradiative_capture_eV": 0.03, "emission_peak_if_radiative_eV": null, "emission_width_at_300_K_eV": null}}, "structure": {"cell": {"a": 7.446, "b": 7.862, "c": 12.933, "beta": 125.13}, "sites": [["Ca", "4e", 0.1357, 0.1926, 0.4413], ["Ca", "4e", 0.251, 0.6976, 0.4402], ["Ca", "4e", 0.3712, 0.0525, 0.2526], ["Sb", "4e", 0.2296, 0.0696, 0.7498], ["As", "2a", 0, 0, 0], ["P", "2d", 0.5, 0, 0.5]], "relaxed_in": "r²SCAN+rVV10", "starting_structure": "a calculated one from the Alexandria database"}, "ground_state": {"method": "r²SCAN+rVV10", "program": "our DFT code", "energy_above_hull_meV_per_atom": 13, "magnetic_order": "none"}, "notes_on_the_results": {"notes": ["Aligned by the mean electrostatic potential, HSE06's valence-band top lies 0.17 eV below r²SCAN+rVV10's, and its conduction-band bottom 0.10 eV above r²SCAN+rVV10's, whose gap is 1.43 eV with the supercell's settings. These values leave out spin–orbit coupling, which narrows the ground state's gap by 0.07 eV. Unless it is said below, a deep level stays put while those edges move, so its depth changes by that edge's shift.", "The level (+2/0) takes more than one electron at once, but there the charge +1 lies 0.10 eV higher, so near that a negative U isn't shown.", "At a charge of −1, it has 6 Ca at 2.56 to 2.78 Å, where Sb had 8 Ca at 3.14 to 3.77 Å (of which 2 Ca are now 4.52 to 4.65 Å away), and lies 0.7 Å off the site, and 3 Ca atoms have moved 0.6 to 0.8 Å towards the defect's site. At a charge of 0, with one unpaired electron and 76% of the atoms' spin on one C, it has 5 Ca at 2.36 to 3.92 Å, where Sb had 8 Ca at 3.14 to 3.77 Å (of which 3 Ca are now 4.06 to 4.42 Å away), and lies 0.6 Å off the site, and one Ca atom has moved 0.9 Å towards the defect's site. At a charge of +2, with one unpaired electron and 66% of the atoms' spin on one C, it has 1 As at 1.98 Å and 3 Ca at 2.45 to 2.51 Å, where Sb had 8 Ca at 3.14 to 3.77 Å (of which 5 Ca are now 4.31 to 6.79 Å away), and lies 2.9 Å off the site, and one Ca atom has moved 0.9 Å off its site. At a charge of +3, with two unpaired electrons and 59% of the atoms' spin on one C, it has 1 As at 1.90 Å and 4 Ca at 2.54 to 2.96 Å, where Sb had 8 Ca at 3.14 to 3.77 Å (of which 4 Ca are now 4.89 to 6.28 Å away), and lies 2.6 Å off the site, and 3 Ca atoms have moved 0.7 to 0.9 Å off their sites.", "These energies put the crystal 13 meV per atom above its competing phases of other formulas, which is within the functional's error, so it is taken as level with them, which narrows the chemical potentials' range or fixes them.", "At a charge of −1 the defect can capture a hole from the valence-band top, which frees 0.93 eV. The atoms then move, by 11.7 amu^½ Å in mass-weighted distance, and give 0.64 eV to phonons, so the emission peaks at 0.29 eV. Of that relaxation, 0.12 eV is the correction for the cell's size, mostly for the ions' polarisation beyond it. The motion and its forces are only those within the cell. By the forces that set off that motion, the phonons' mean energy is 18 meV, and so the Huang–Rhys factor is 36. That makes the band 0.25 eV wide at half its height in the cold, and 0.44 eV at 300 K. The two states' parabolas cross 0.03 eV up, which is the classical barrier to capture without light. Any error in HSE06's gap passes into these energies. Stiff modes rule the phonons' mean energy, so the Huang–Rhys factor is a lower bound. By these energies so much of what the capture frees goes to phonons that it would hardly give light, so its peak and width are only for information. In our tests in GaN, this method's emission peaks were 0.15 to 0.9 eV too low.", "At a charge of +3 and +1 at least one starting structure didn't settle, or rearranged the whole cell, and is left out. That near the valence-band top, and at so high a charge, (+3/+2) may not lie in the gap at all, given the error of the correction for the cell's size.", "The level (+3/+2) lies inside r²SCAN's own valence band, and would leave the gap if it moved with that edge to HSE06's. Each charge's spin was chosen at a k-point that splits degenerate levels, and in PBEsol unless another came close there, so a higher one may be the true one. At a charge of +2 and +3 it has moved so far that it is really an interstitial beside a vacancy. Only the nearest neighbours are listed, so longer bonds may be left out."]}, "run_times": {"this_property": ["Our DFT code, r²SCAN single point (20 atoms, 18 k-points): 20 s on 4 vCPUs (AMD EPYC).", "Our DFT code, r²SCAN single point (20 atoms, 72 k-points): 15 s on 16 vCPUs (AMD EPYC).", "Our DFT code, r²SCAN single point with band energies (20 atoms, 18 k-points, bands at 53 k-points): 15 s on 16 vCPUs (AMD EPYC).", "Our DFT code, r²SCAN single point with band energies (20 atoms, 18 k-points, bands at 5 k-points): 20 s on 4 vCPUs (AMD EPYC).", "Our DFT code, HSE06 single point (20 atoms, 24 k-points): 3.8 min on 32 vCPUs (AMD EPYC).", "Our DFT code, r²SCAN single point with band energies (20 atoms, 36 k-points, bands at 4 k-points): 11 s on 16 vCPUs (AMD EPYC).", "Our DFT code, r²SCAN DFPT Γ-point phonons, permittivity and Born charges with their ground state (20 atoms, 36 k-points, further k-points of its own for the field's response): 3.1 min on 16 vCPUs (Intel Xeon).", "pydefect, finite-size charge corrections, 22 runs: 2 to 4 s each on 4 vCPUs (AMD EPYC), summing to 55 s.", "Its runs, timed or not, include those on the perfect crystal, and any on an element, but not those behind its hull of competing phases."]}}